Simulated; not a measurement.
{"formula": "V5Te8", "space_group": "C2/m", "property": "relaxed structure and formation energy", "method": {"name": "r²SCAN+rVV10", "program": "dft", "known_error": "On compounds with a large volume per atom in our tests, it missed measured formation enthalpies by 0.06 eV per atom and volumes by 1.7% on average. Its competing phases and elements may have used any of our builds. Put on one zero, their energies agreed within 0.13 meV per atom in nine of ten, but about one magnetic run in fifty ended in another state."}, "notes": ["A learned potential took the relaxation's first steps, and DFT finished it. No distortion of lower symmetry was looked for, except any that an order of spins or orbitals brings, so the crystal may be unstable against one.", "The values with spin–orbit coupling rest on a further run, with no atom moved and the spins started along c. All the others leave it out.", "The hull is built from a list of measured and predicted phases of these elements, in the same method. Most of those were relaxed by a learned potential and then loosely by DFT, which in a few left the potential's cell as it was.", "In our tests the cohesive energies of 22 transition metals missed by 0.4 eV per atom on average, and a compound carries its elements' errors in proportion.", "The states at the Fermi level are averaged over about 0.1 eV.", "A label such as V1 counts that element's sites, in the structure's order.", "The formation energy is relative to bcc V and trigonal Te.", "The relaxed crystal is itself among the listed phases, one from the Materials Project.", "r²SCAN+rVV10 can give a metal moments that are too large, or that the real one lacks, and can choose the wrong order.", "r²SCAN's large moments on V made several metals' volumes over 5% too large in our tests."], "caution": "Some of these results are doubtful; see the notes after them.", "structure": {"cell": {"a": 12.463, "b": 7.867, "c": 8.974, "beta": 132.85}, "sites": [["V", "2a", 0, 0, 0], ["V", "4h", 0, 0.2853, 0.5], ["V", "4i", 0.2846, 0, 0.0478], ["Te", "4i", 0.0138, 0, 0.3199], ["Te", "4i", 0.4281, 0, 0.6533], ["Te", "8j", 0.2074, 0.2518, 0.1662]], "relaxed_in": "r²SCAN+rVV10", "before_relaxation": {"source": "a calculated one from the Materials Project", "space_group": "C2/m", "cell": {"a": 12.591, "b": 7.918, "c": 9.045, "beta": 133.02}, "sites": [["V", "2a", 0, 0, 0], ["V", "4h", 0, 0.285, 0.5], ["V", "4i", 0.2838, 0, 0.0475], ["Te", "4i", 0.0128, 0, 0.3197], ["Te", "4i", 0.4304, 0, 0.6535], ["Te", "8j", 0.2077, 0.2512, 0.1654]]}}, "values": {"formation_energy_eV_per_atom": -0.555, "energy_above_hull_meV_per_atom": 17, "cohesive_energy_eV_per_atom": 3.99, "band_gap_eV": 0.0, "states_at_fermi_level_per_eV_per_atom": 0.39, "unenhanced_sommerfeld_coefficient_mJ_per_K2_per_mol_of_atoms": 0.92, "density_g_per_cm3": 6.57, "volume_Å3_per_atom": 24.81, "magnetic_order": "ferromagnetic", "kind_of_order_is_decided_in_this_method": true, "net_moment_μB_per_formula_unit": 9.18, "formation_energy_with_spin_orbit_eV_per_atom": -0.551, "band_gap_with_spin_orbit_eV": 0.0, "states_at_fermi_level_with_spin_orbit_per_eV_per_atom": 0.42, "dimensions_of_bonding": 3, "is_polar": false, "nearest_neighbours_Å": {"V–Te": 2.64}, "neighbours": {"V1": "6 Te (4 at 2.75 and 2 at 2.76 Å) and 2 V at 3.27 Å [VTe₆ octahedron, angles 86 to 94°]", "V2": "6 Te (2 at 2.69, 2 at 2.74 and 2 at 2.84 Å) [VTe₆ octahedron, angles 75 to 102°]", "V3": "6 Te at 2.64 to 2.83 Å and 1 V at 3.27 Å [VTe₆ octahedron, angles 80 to 101°]", "Te1": "4 V (1 at 2.76, 1 at 2.83 and 2 at 2.84 Å)", "Te2": "3 V (1 at 2.64 and 2 at 2.69 Å)", "Te3": "4 V at 2.72 to 2.79 Å"}, "lowest_mixture_of_other_formulas": [{"formula": "V3Te4", "space_group": "C2/m", "share_of_atoms": 0.538, "formation_energy_eV_per_atom": -0.595, "structure_is_from": "the Materials Project"}, {"formula": "VTe2", "space_group": "Pa-3", "share_of_atoms": 0.462, "formation_energy_eV_per_atom": -0.547, "structure_is_by_analogy": true}], "energy_above_that_mixture_meV_per_atom": 17}, "notes_on_the_results": {"notes": ["Through its 6 Te, V1 shares faces with 2 V, and corners with 12 V (V–Te–V 125 to 127°). Through its 6 Te, V2 shares edges with 6 V, and corners with 4 V (V–Te–V 125 to 127°). Through its 6 Te, V3 shares a face with 1 V, edges with 6 V, and corners with 2 V (V–Te–V 126°).", "Learned potentials relaxed some other structures of this formula and put them higher, and DFT didn't calculate them, so one may still be lower. The nearest is in space group P-3m1, and is estimated to lie about 25 meV per atom higher."]}, "run_times": {"relaxation_and_ground_state": ["The learned potential PET-OMat, first guess at the structure, which DFT may not use (13 atoms): 9 s on 4 vCPUs (AMD EPYC).", "r²SCAN+rVV10 single point (13 atoms, 32 k-points, spin-polarised): 26 s on 4 vCPUs (AMD EPYC).", "r²SCAN+rVV10 single point, 29 runs: from 7 s (13 atoms, 150 k-points, spin-polarised, light settings) to 69 s (26 atoms, 144 k-points, spin-polarised) on 16 vCPUs (AMD EPYC), summing to 15 min.", "r²SCAN+rVV10 relaxation, 2 runs (spin-polarised): 28 s (13 atoms, 5×5×5 k-mesh, 6 steps) and 1.7 min (26 atoms, 64 k-points, 5 steps) on 16 vCPUs (AMD EPYC).", "r²SCAN+rVV10 single point with band energies (13 atoms, 288 k-points, bands at 206 k-points, spin-polarised): 65 s on 16 vCPUs (AMD EPYC).", "r²SCAN+rVV10 single point with density of states (13 atoms, 4×4×4 k-mesh, 8×8×8 k-mesh for the density of states, spin-polarised): 30 s on 16 vCPUs (AMD EPYC).", "r²SCAN+rVV10+SOC single point with density of states (13 atoms, 4×4×4 k-mesh, 8×8×8 k-mesh for the density of states): 4.7 min on 16 vCPUs (AMD EPYC).", "Together these used 6.3 vCPU-hours."]}}